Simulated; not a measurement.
{"formula": "CsRbSiTe2Se", "space_group": "C2/m", "property": "relaxed structure and formation energy", "method": {"name": "r²SCAN+rVV10", "program": "dft"}, "notes": ["A learned potential took the relaxation's first steps, and DFT finished it. No distortion of lower symmetry was looked for, except any that an order of spins or orbitals brings, so the crystal may be unstable against one.", "The values with spin–orbit coupling rest on a further run, with no atom moved. All the others leave it out.", "The hull is built from a list of measured and predicted phases of these elements, in the same method. Most of those were relaxed by a learned potential and then loosely by DFT, which in a few left the potential's cell as it was.", "A label such as Te1 counts that element's sites, in the structure's order.", "Our list of phases has no other structure of this formula, so none was compared.", "The gap in r²SCAN+rVV10 is typically 20 to 30% too narrow, by our tests.", "With spin–orbit coupling a gap in r²SCAN+rVV10 is usually too narrow, so it needn't be nearer the real one than the gap without."], "structure": {"cell": {"a": 14.85, "b": 7.48, "c": 10.822, "beta": 127.56}, "sites": [["Cs", "4i", 0.2175, 0, 0.8313], ["Rb", "4i", 0.4167, 0, 0.6499], ["Si", "4i", 0.1117, 0, 0.1768], ["Te", "4i", 0.1045, 0, 0.3971], ["Te", "4i", 0.303, 0, 0.246], ["Se", "4g", 0, 0.2326, 0]], "relaxed_in": "r²SCAN+rVV10", "before_relaxation": {"source": "a calculated one from the Open Quantum Materials Database", "space_group": "C2/m", "cell": {"a": 15.444, "b": 7.624, "c": 11.19, "beta": 127.56}, "sites": [["Cs", "4i", 0.2009, 0, 0.8188], ["Rb", "4i", 0.4118, 0, 0.6308], ["Si", "4i", 0.1097, 0, 0.1692], ["Te", "4i", 0.1103, 0, 0.3916], ["Te", "4i", 0.2941, 0, 0.2303], ["Se", "4g", 0, 0.23, 0]]}}, "values": {"formation_energy_eV_per_atom": -0.934, "energy_above_hull_meV_per_atom": 6, "cohesive_energy_eV_per_atom": 3.29, "band_gap_eV": 1.87, "gap_is_direct": true, "least_direct_gap_eV": 1.87, "density_g_per_cm3": 4.05, "volume_Å3_per_atom": 39.7, "magnetic_order": "none", "formation_energy_with_spin_orbit_eV_per_atom": -0.93, "band_gap_with_spin_orbit_eV": 1.76, "least_direct_gap_with_spin_orbit_eV": 1.78, "dimensions_of_bonding": 3, "is_polar": false, "nearest_neighbours_Å": {"Si–Se": 2.36, "Si–Te": 2.45, "Rb–Te": 3.59, "Cs–Te": 3.8}, "neighbours": {"Cs": "5 Te at 3.80 to 3.91 Å and 2 Se at 3.95 Å", "Rb": "5 Te at 3.59 to 3.76 Å and 2 Se at 3.76 Å", "Si": "2 Se at 2.36 Å and 2 Te at 2.45 and 2.46 Å [SiSe₂Te₂ tetrahedron, angles 95 to 116°]", "Te1": "1 Si at 2.45 Å, 3 Rb (1 at 3.68 and 2 at 3.76 Å) and 2 Cs at 3.82 and 3.91 Å", "Te2": "1 Si at 2.46 Å, 2 Rb at 3.59 and 3.60 Å and 3 Cs (2 at 3.80 and 1 at 3.85 Å)", "Se": "2 Si at 2.36 Å (85° apart), 2 Rb at 3.76 Å and 2 Cs at 3.95 Å"}, "shortest_distances_of_other_pairs_Å": {"Si–Si": 3.19}, "lowest_mixture_of_other_formulas": [{"formula": "CsRbSiSe3", "space_group": "C2/m", "share_of_atoms": 0.333, "formation_energy_eV_per_atom": -1.169, "structure_is_from": "OQMD"}, {"formula": "Rb3SiTe3", "space_group": "C2/m", "share_of_atoms": 0.259, "formation_energy_eV_per_atom": -0.982, "structure_is_by_analogy": true}, {"formula": "Cs4Si2Te7", "space_group": "C2/c", "share_of_atoms": 0.241, "formation_energy_eV_per_atom": -0.796, "structure_is_by_analogy": true}, {"formula": "Cs2Si2Te5", "space_group": "C2/c", "share_of_atoms": 0.167, "formation_energy_eV_per_atom": -0.623, "structure_is_by_analogy": true}], "energy_above_that_mixture_meV_per_atom": 6}, "notes_on_the_results": {"notes": ["Through its 2 Te and 2 Se, Si shares an edge with 1 Si. That count leaves out Cs and Rb.", "The formation energy is relative to bcc Cs, bcc Rb, diamond Si, trigonal Te and trigonal Se.", "No moments survive from a start with parallel spins.", "The band gap is direct, at the zone-boundary point k = (1, 0, −0.5). Here k is in the reciprocal axes of the conventional cell."], "on_the_method": {"known_error": "On compounds with a large volume per atom in our tests, it missed measured formation enthalpies by 0.06 eV per atom and volumes by 1.7% on average. Its competing phases and elements may have used any of our builds. Put on one zero, their energies agreed within 0.13 meV per atom in nine of ten, but about one magnetic run in fifty ended in another state."}}, "run_times": {"relaxation_and_ground_state": ["The learned potential PET-MAD, first guess at the structure, which DFT may not use (12 atoms): 15 s on 4 vCPUs (AMD EPYC).", "r²SCAN+rVV10 single point, 2 runs (12 atoms): 15 s (16 k-points) and 27 s (24 k-points, spin-polarised) on 4 vCPUs (Intel Xeon).", "r²SCAN+rVV10 relaxation, 2 runs (12 atoms): 21 s (24 k-points, 7 steps) and 30 s (96 k-points, 2 steps) on 16 vCPUs (Intel Xeon).", "r²SCAN+rVV10 single point with band energies, 2 runs (12 atoms, 24 k-points): 11 s (bands at 29 k-points) and 12 s (bands at 65 k-points) on 16 vCPUs (Intel Xeon).", "r²SCAN+rVV10 single point with band energies (12 atoms, 24 k-points, bands at 11 k-points): 24 s on 4 vCPUs (Intel Xeon).", "r²SCAN+rVV10+SOC single point with band energies, 2 runs (12 atoms, 16 k-points): 32 s (with a search for the band edges over many further k-points) and 36 s (bands at 11 k-points) on 16 vCPUs (Intel Xeon).", "Together these used 43 vCPU-minutes."]}}